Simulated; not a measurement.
{"formula": "AlTi4N3", "space_group": "P6_3/mmc", "property": "the elastic constants, and the bulk, shear and Young's moduli", "method": {"name": "small strains, starting from the crystal as relaxed in PBEsol", "program": "our DFT code", "run_in": "PBEsol", "as_run": ["Our DFT code strained the relaxed crystal, in PBEsol."], "in_general": "The cell is strained slightly along each independent direction, its atoms are relaxed, and the elastic constants are read from the stresses, in the ground state's own method and magnetic order. The moduli are Hill's means for a dense polycrystal at 0 K. They say how a perfect crystal gives at first, and nothing of when it yields or breaks. Our DFT code, VASP or ABINIT gives the forces and stresses, and our own scripts fit the constants to them. Outside our DFT code they also relax the atoms, and they correct VASP's stress for its cutoff."}, "notes": ["Our DFT code strained the relaxed crystal, in PBEsol."], "values": {"bulk_modulus_in_GPa": 213, "shear_modulus_in_GPa": 161, "Young's_modulus_in_GPa": 386}, "structure": {"cell": {"a": 2.963, "c": 23.261}, "sites": [["Al", "2c", "1/3", "2/3", 0.25], ["Ti", "4e", 0, 0, 0.154], ["Ti", "4f", "1/3", "2/3", 0.0538], ["N", "2a", 0, 0, 0], ["N", "4f", "1/3", "2/3", 0.6054]], "relaxed_in": "PBEsol", "starting_structure": "a measured one from the Crystallography Open Database"}, "notes_on_the_results": {"notes": ["Elastic constants in GPa (atoms relaxed under strains of about 2%, x along a and y in the plane of a and b): C₁₁ = 433, C₁₂ = 110, C₁₃ = 111, C₃₃ = 385, C₄₄ = 169.", "A polycrystal, by Hill's mean: bulk modulus 213 GPa, shear modulus 161 GPa, Young's modulus 386 GPa, Poisson's ratio 0.20."]}, "run_times": {"this_calculation": ["Our DFT code, PBEsol relaxation in a fixed cell for the elastic constants, 4 runs (16 atoms, 1,587 k-points): from 21 s to 1.8 min (both of those: 5 steps) on 16 vCPUs (AMD EPYC), summing to 4.0 min."]}}